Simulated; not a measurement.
{"formula": "Rb3DyHo2O6", "space_group": "C2/m", "property": "band gap", "method": {"name": "HSE06, without phonons or spin–orbit coupling", "program": "our DFT code", "known_error": "In our tests on crystals other than halides to which it gave 4 to 6 eV, HSE06 missed 14 measured band gaps by 0.4 eV on average, nearly always too narrow, and 28 edges of absorption by as much, either way."}, "notes": ["HSE06's band edges were sought on its k-mesh, at points where the ground state's bands lie at or near their edges, and where its own levels pointed to a narrower gap. So a place that symmetry doesn't fix is usually taken from those bands, and is only rough.", "Real 4f levels can lie within the gap, and absorb light below it.", "Coordinates of k are in the reciprocal axes of the conventional cell.", "The remaining notes are on the crystal's structure and ground state.", "Dy and Ho are calculated as trivalent, with their 4f electrons held in the core, so those moments and levels are left out. Their PAW files are pslibrary's, regenerated with an added f projector that was set by agreement with VASP."], "structure": {"cell": {"a": 5.998, "b": 10.389, "c": 6.804, "beta": 107.09}, "sites": [["Rb", "2a", 0, 0, 0], ["Rb", "4g", 0, 0.3333, 0], ["Dy", "2d", 0, 0.5, 0.5], ["Ho", "4h", 0, 0.1667, 0.5], ["O", "4i", 0.2236, 0, 0.6752], ["O", "8j", 0.2258, 0.3326, 0.6752]], "relaxed_in": "r²SCAN", "starting_structure": "a calculated one from the Alexandria database"}, "values": {"band_gap_eV": 5.09, "gap_type": "indirect", "valence_top_at": "Γ", "conduction_bottom_at": "zone-boundary point k = (0, 1, 0)", "least_direct_gap_eV": 5.19, "least_direct_gap_at": "near k = (0.5, 0.41, −0.5)"}, "ground_state": {"method": "r²SCAN", "program": "our DFT code", "energy_above_hull_meV_per_atom": 2, "band_gap_eV": 4.1, "magnetic_order_without_4f_moments": "none"}, "run_times": {"this_property": ["Our DFT code, HSE06 single point with band energies (12 atoms, 30 k-points, bands at 8 k-points): 70 s on 16 vCPUs (Intel Xeon)."]}}